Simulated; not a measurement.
{"formula": "YCr4Al8", "space_group": "I4/mmm", "property": "altermagnetism and spin splitting", "method": {"name": "r²SCAN", "program": "dft", "known_error": "Its classing of a given order agreed with a second analysis for all 137 antiferromagnets in our tests, so it is as sure as the calculated order and structure."}, "notes": ["The remaining notes are on the crystal's structure and ground state.", "r²SCAN can give a metal moments that are too large, or that the real one lacks, and can choose the wrong order."], "structure": {"cell": {"a": 9.014, "c": 5.19}, "sites": [["Y", "2a", 0, 0, 0], ["Cr", "8f", 0.25, 0.25, 0.25], ["Al", "8i", 0.3486, 0, 0], ["Al", "8j", 0.2742, 0.5, 0]], "relaxed_in": "r²SCAN", "starting_structure": "a calculated one from the Materials Project"}, "values": {"is_altermagnet": false, "largest_spin_moment_within_a_sphere_μB": 2.89, "best_other_order_less_best_altermagnet_meV_per_magnetic_atom": -208}, "ground_state": {"method": "r²SCAN", "program": "dft", "energy_above_hull_meV_per_atom": 0, "magnetic_order": "antiferromagnetic"}, "notes_on_the_results": {"notes": ["In the calculated order, spins are opposed in all of the Cr–Cr pairs at 2.60 Å. The real crystal's pattern can be another.", "It isn't an altermagnet, since a translation takes one spin's atoms to the other's, which makes the two spins' bands the same at every k-point. Of the orders that were searched, the best altermagnet lies 208 meV per Cr higher. That compares the best order of each sort on the structure and k-points of the search's rougher runs, and so leaves out what each gains by relaxing."]}}